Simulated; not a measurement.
{"material": "amorphous Ti₀.₉Dy₀.₁O₁.₉₅ on Ga₂AsP", "family": "amorphous insulators on silicon, germanium and other cubic channels", "design": {"channel": "Ga2AsP", "host": "Ti", "guest": "Dy", "share": 0.1, "nitrogen": 0}, "what": "one cell of amorphous Ti₀.₉Dy₀.₁O₁.₉₅", "formula": "Dy4Ti32O70", "method": "Quenched from the melt with the learned potential PET-MAD, which also gave the vibrations, and relaxed with its cell in r²SCAN (our DFT code). The gap with vibrations is from one snapshot, so its difference from the gap at rest is noisy. A gap is at Γ. It passes over one filled level for every 20 anions, and up to as many empty ones that are spread over fewer than ten atoms. The number of empty levels that are passed over is 1 in r²SCAN, 1 in HSE06, and in dielectric-dependent PBE0 1 at rest and 0 in the snapshot. So those four gaps may not all end on the same level. With no empty level passed over in each, and the same filled ones, the gaps would be 3.24, 4.44, 4.82 and 4.56 eV. Our DFT code is version 0.2.0, and VASP is version 6.6.1, in our patched build r10. PET-MAD gives forces in two ways, as the gradient of its energy and by a quicker direct prediction, which needn't agree with it. This cell was quenched with the gradient, and the glasses in the method's own check against measurements with the direct forces. The optical permittivity is from r²SCAN in VASP.", "check_against_measurements": {"summary": "This method failed its check, against internal photoemission from one group on 12 channels and photoemission from seven groups on silicon. Between channels, a change in the insulator's conduction edge over the channel's valence edge was 0.68 eV off (root mean square), where 0.5 was allowed and predicting no change gives 0.70. A change of insulator was 0.69 eV off for electrons, against 0.64, and 0.87 for holes, against 0.92. Without silica, both were about twice as far off as predicting no change. Against internal photoemission, the conduction edges of insulators other than silica lay 0.5 eV too low on silicon, on average, and 0.5 eV too high on germanium. Barriers for holes were 0.7 eV too high on average, and Al₂O₃'s and HfO₂'s on silicon 0.9 to 2.3 eV too high. Nine of the alloy channels weren't compared, SiGe among them. The channel's gap, which the barrier for electrons subtracts, is unchecked, as are the density, the permittivity and the bonds.", "properties": {}}, "known_limit": "Where our DFT code holds a lanthanide's 4f shell in the core, it uses pslibrary's PAW files with an added f projector. That projector was set by agreement with VASP, so a repeat in VASP isn't wholly independent.", "caveats": ["The learned potential treated Dy as Y. DFT has Dy with its 4f shell in the core, so the edges leave out any 4f levels.", "By our own rule, a cell is partly crystallised if its cations' strongest Bragg peak is over half a perfect crystal's. Glassy ones have 0.15 to 0.4 of it, and some lie between.", "The hybrid's gaps of these glasses can miss those of real films by about 2 eV either way. Silica's is 9.9 eV against a measured 8.9 (Afanas'ev and Stesmans, 2000)."], "quench_ps": 13.8, "partly_crystallised": false, "density_g_cm3": 4.054, "optical_permittivity_zz": 4.772, "gap_ev": {"r2scan": 3.328, "hse06": 4.515, "dielectric_dependent_pbe0": 4.895, "dielectric_dependent_pbe0_with_vibrations": 4.557}, "cations": {"Dy": {"anions_around": 7.5, "median_bond_angstrom": 2.314}, "Ti": {"anions_around": 5.406, "median_bond_angstrom": 1.927}}, "largest_force_left_ev_angstrom": 0.037, "structure_from_learned_potential": {"lattice_angstrom": [[11.071, 0.0, 0.0], [0.0, 11.071, 0.0], [0.0, 0.0, 11.071]], "sites_fractional": [["O", 0.5206, 0.6777, 0.4736], ["O", 0.5806, 0.2116, 0.9201], ["O", 0.9319, 0.8967, 0.3904], ["O", 0.6006, 0.4798, 0.0075], ["O", 0.8837, 0.0792, 0.5557], ["O", 0.9698, 0.6657, 0.7906], ["Ti", 0.4357, 0.8893, 0.9783], ["Ti", 0.7173, 0.1549, 0.8741], ["Ti", 0.0412, 0.6577, 0.1531], ["O", 0.7581, 0.7127, 0.4151], ["Ti", 0.7663, 0.378, 0.4988], ["O", 0.921, 0.8493, 0.6104], ["O", 0.874, 0.4556, 0.7943], ["Ti", 0.9277, 0.29, 0.8218], ["Ti", 0.1503, 0.2399, 0.6456], ["O", 0.1161, 0.9952, 0.9329], ["Ti", 0.5723, 0.6885, 0.8363], ["O", 0.8871, 0.4014, 0.1219], ["O", 0.8347, 0.6437, 0.614], ["O", 0.0139, 0.3218, 0.6842], ["Ti", 0.8503, 0.7602, 0.7541], ["Ti", 0.2768, 0.4231, 0.2216], ["Ti", 0.1834, 0.7248, 0.5886], ["O", 0.9119, 0.4379, 0.5314], ["O", 0.2027, 0.3165, 0.1061], ["O", 0.7363, 0.6745, 0.8622], ["Ti", 0.7374, 0.112, 0.6062], ["O", 0.5046, 0.3217, 0.3515], ["O", 0.3229, 0.4807, 0.3715], ["O", 0.2564, 0.2737, 0.3123], ["Dy", 0.2642, 0.1898, 0.9617], ["O", 0.8752, 0.883, 0.8677], ["O", 0.3167, 0.6259, 0.6304], ["O", 0.3177, 0.8674, 0.0957], ["Ti", 0.1381, 0.1713, 0.2467], ["O", 0.2112, 0.3283, 0.5308], ["Ti", 0.3887, 0.585, 0.4896], ["O", 0.0542, 0.3005, 0.9312], ["O", 0.0731, 0.0838, 0.3727], ["Dy", 0.8026, 0.5174, 0.9732], ["O", 0.8001, 0.2965, 0.9472], ["O", 0.4038, 0.6769, 0.2209], ["O", 0.7679, 0.8685, 0.2135], ["Ti", 0.9176, 0.7376, 0.4846], ["Ti", 0.4575, 0.0202, 0.4584], ["Ti", 0.973, 0.5131, 0.6714], ["Dy", 0.3374, 0.4616, 0.7617], ["O", 0.4875, 0.8419, 0.8163], ["O", 0.8012, 0.1263, 0.2627], ["O", 0.9509, 0.6738, 0.303], ["Ti", 0.365, 0.3225, 0.4562], ["O", 0.6592, 0.2735, 0.1473], ["Ti", 0.5622, 0.9164, 0.6798], ["Ti", 0.3026, 0.7855, 0.2828], ["O", 0.6642, 0.0276, 0.7552], ["O", 0.1324, 0.5148, 0.1969], ["O", 0.0366, 0.5386, 0.9943], ["O", 0.6142, 0.994, 0.5317], ["O", 0.6483, 0.7714, 0.6721], ["O", 0.1156, 0.0789, 0.6311], ["O", 0.0026, 0.22, 0.1648], ["O", 0.3519, 0.0098, 0.8985], ["Ti", 0.6683, 0.6511, 0.5417], ["Ti", 0.1482, 0.9036, 0.0762], ["O", 0.1301, 0.5175, 0.7429], ["O", 0.923, 0.1195, 0.8289], ["O", 0.5135, 0.5631, 0.7716], ["O", 0.7511, 0.3739, 0.3408], ["O", 0.6552, 0.6203, 0.1984], ["O", 0.4222, 0.1934, 0.106], ["Ti", 0.7914, 0.7074, 0.2371], ["Ti", 0.5126, 0.3326, 0.0257], ["O", 0.2758, 0.7109, 0.4297], ["O", 0.4078, 0.9405, 0.611], ["O", 0.4203, 0.4498, 0.1421], ["O", 0.1446, 0.7875, 0.2246], ["O", 0.5081, 0.7158, 0.9986], ["O", 0.5339, 0.0899, 0.309], ["Ti", 0.8777, 0.9807, 0.253], ["O", 0.4219, 0.4297, 0.5688], ["O", 0.2269, 0.0659, 0.1531], ["Ti", 0.6378, 0.2457, 0.3159], ["O", 0.1009, 0.7575, 0.0099], ["Ti", 0.8217, 0.2381, 0.1209], ["O", 0.9886, 0.9608, 0.1242], ["O", 0.3907, 0.3492, 0.9239], ["O", 0.2799, 0.5904, 0.9074], ["O", 0.8779, 0.6679, 0.0973], ["O", 0.1525, 0.8799, 0.5399], ["Ti", 0.4266, 0.0517, 0.1863], ["Ti", 0.5162, 0.5971, 0.1186], ["Ti", 0.137, 0.639, 0.8722], ["Ti", 0.0232, 0.9936, 0.5087], ["O", 0.257, 0.2377, 0.7657], ["Dy", 0.2401, 0.9608, 0.735], ["O", 0.6613, 0.4911, 0.5515], ["O", 0.6861, 0.2206, 0.492], ["O", 0.183, 0.775, 0.7551], ["O", 0.3927, 0.1574, 0.501], ["O", 0.0494, 0.6419, 0.5428], ["O", 0.7604, 0.2353, 0.7213], ["Ti", 0.0496, 0.3907, 0.0746], ["O", 0.8026, 0.0871, 0.0211], ["Ti", 0.939, 0.0054, 0.9454], ["O", 0.5275, 0.9741, 0.0799], ["O", 0.3693, 0.9379, 0.3311]]}, "structure_after_r2scan": {"lattice_angstrom": [[11.128, -0.15, 0.009], [-0.15, 11.025, 0.11], [0.009, 0.11, 11.025]], "sites_fractional": [["O", 0.5208, 0.6792, 0.4762], ["O", 0.581, 0.2087, 0.9202], ["O", 0.9325, 0.8976, 0.3871], ["O", 0.6028, 0.4809, 0.0089], ["O", 0.8824, 0.0787, 0.5576], ["O", 0.972, 0.6689, 0.7896], ["Ti", 0.4377, 0.8893, 0.9782], ["Ti", 0.7158, 0.1514, 0.8765], ["Ti", 0.0399, 0.6564, 0.1496], ["O", 0.757, 0.7135, 0.415], ["Ti", 0.768, 0.3842, 0.4908], ["O", 0.9252, 0.8504, 0.6058], ["O", 0.8714, 0.4576, 0.7915], ["Ti", 0.924, 0.2935, 0.8203], ["Ti", 0.1421, 0.2395, 0.6488], ["O", 0.1179, 0.0002, 0.9354], ["Ti", 0.5745, 0.6882, 0.8406], ["O", 0.8883, 0.3985, 0.1227], ["O", 0.8339, 0.6449, 0.6139], ["O", 0.0111, 0.3284, 0.6815], ["Ti", 0.8533, 0.7604, 0.7523], ["Ti", 0.2763, 0.4277, 0.2193], ["Ti", 0.187, 0.7268, 0.5876], ["O", 0.913, 0.4468, 0.5251], ["O", 0.2042, 0.321, 0.1024], ["O", 0.7381, 0.6732, 0.8614], ["Ti", 0.7389, 0.1145, 0.6071], ["O", 0.505, 0.3222, 0.3551], ["O", 0.3251, 0.4797, 0.3716], ["O", 0.258, 0.2762, 0.3095], ["Dy", 0.2632, 0.188, 0.9642], ["O", 0.8785, 0.884, 0.8647], ["O", 0.317, 0.6269, 0.6319], ["O", 0.321, 0.8742, 0.1019], ["Ti", 0.1373, 0.171, 0.2502], ["O", 0.2081, 0.3198, 0.5281], ["Ti", 0.3875, 0.5849, 0.4914], ["O", 0.0514, 0.3086, 0.9292], ["O", 0.0734, 0.0866, 0.3778], ["Dy", 0.8051, 0.5158, 0.9717], ["O", 0.8004, 0.295, 0.9482], ["O", 0.3954, 0.6683, 0.2158], ["O", 0.7659, 0.8647, 0.2103], ["Ti", 0.9176, 0.7356, 0.4783], ["Ti", 0.4561, 0.0186, 0.4585], ["Ti", 0.9735, 0.5168, 0.6684], ["Dy", 0.333, 0.4622, 0.7643], ["O", 0.4919, 0.8421, 0.8189], ["O", 0.8025, 0.1247, 0.2635], ["O", 0.9478, 0.6729, 0.3048], ["Ti", 0.3628, 0.3214, 0.4569], ["O", 0.6593, 0.2693, 0.147], ["Ti", 0.5647, 0.9135, 0.6784], ["Ti", 0.3027, 0.7813, 0.2787], ["O", 0.6668, 0.0253, 0.7559], ["O", 0.132, 0.5173, 0.1955], ["O", 0.0322, 0.5422, 0.9949], ["O", 0.6133, 0.9991, 0.532], ["O", 0.6502, 0.772, 0.6724], ["O", 0.1102, 0.0756, 0.638], ["O", 0.0046, 0.2191, 0.1634], ["O", 0.3529, 0.0086, 0.8985], ["Ti", 0.6674, 0.6499, 0.5436], ["Ti", 0.149, 0.9081, 0.0802], ["O", 0.1294, 0.5214, 0.7425], ["O", 0.9277, 0.1229, 0.8304], ["O", 0.5101, 0.5656, 0.7735], ["O", 0.7499, 0.3811, 0.3332], ["O", 0.6501, 0.6177, 0.2066], ["O", 0.4202, 0.1898, 0.1042], ["Ti", 0.7897, 0.7041, 0.2365], ["Ti", 0.5143, 0.3294, 0.0245], ["O", 0.2753, 0.7087, 0.4293], ["O", 0.4092, 0.935, 0.6119], ["O", 0.4223, 0.4432, 0.1413], ["O", 0.1442, 0.7869, 0.2256], ["O", 0.5093, 0.7159, 0.0017], ["O", 0.5335, 0.0901, 0.308], ["Ti", 0.8753, 0.979, 0.2502], ["O", 0.4164, 0.4285, 0.5721], ["O", 0.2228, 0.065, 0.1564], ["Ti", 0.6347, 0.2477, 0.3164], ["O", 0.1054, 0.7585, 0.0106], ["Ti", 0.8217, 0.2356, 0.1219], ["O", 0.9891, 0.9585, 0.1244], ["O", 0.3943, 0.3463, 0.9218], ["O", 0.2774, 0.5877, 0.911], ["O", 0.876, 0.6658, 0.0972], ["O", 0.1562, 0.8832, 0.5391], ["Ti", 0.4276, 0.046, 0.1848], ["Ti", 0.5161, 0.5928, 0.12], ["Ti", 0.1379, 0.6403, 0.8727], ["Ti", 0.0206, 0.9897, 0.5157], ["O", 0.2499, 0.2416, 0.7682], ["Dy", 0.2441, 0.9635, 0.7326], ["O", 0.6601, 0.4892, 0.5489], ["O", 0.6917, 0.2246, 0.4898], ["O", 0.1884, 0.7765, 0.7556], ["O", 0.3891, 0.1533, 0.4992], ["O", 0.0497, 0.6464, 0.5437], ["O", 0.7627, 0.2343, 0.7245], ["Ti", 0.0507, 0.3892, 0.074], ["O", 0.8036, 0.0827, 0.0217], ["Ti", 0.9406, 0.0058, 0.9456], ["O", 0.5308, 0.9767, 0.0768], ["O", 0.3721, 0.9326, 0.3321]]}, "run_times": ["r²SCAN and HSE06 on the channel's crystal in our DFT code (8 atoms): 49 s on 16 vCPUs (AMD EPYC).", "melt and quench of the insulator on the channel with PET-MAD, 10 runs (224 atoms): 510 to 1,160 s each on 16 vCPUs (AMD EPYC, Intel Xeon).", "r²SCAN relaxation of the stack in our DFT code, 10 runs (224 atoms): 182 to 476 s each on 16 vCPUs (AMD EPYC, Intel Xeon).", "melt, quench and vibrations of the glass with PET-MAD, on its energy's gradient, 6 runs (106 atoms): 3,571 to 3,688 s each on 4 vCPUs (AMD EPYC).", "r²SCAN relaxation of the glass in our DFT code, 6 runs (106 atoms): 154 to 580 s each on 16 vCPUs (AMD EPYC).", "levels of the glass in our DFT code, once with HSE06 and twice with dielectric-dependent PBE0, 6 runs (106 atoms): 345 to 562 s each on 16 vCPUs (AMD EPYC, Intel Xeon)."]}